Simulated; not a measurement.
{"formula": "BaPd4BiP2", "space_group": "P4/mmm", "property": "optical response and colour of a metal", "method": {"name": "r²SCAN", "program": "dft", "known_error": "In our tests on 21 metals, its reflectance near 633 nm missed the measured one by 4 percentage points in the median, but by 19 to 28 in copper, TiN and AuAl₂, and in an earlier test by 38 in VN."}, "notes": ["The spectrum is that of independent particles, without local fields or spin–orbit coupling. The free electrons' damping isn't calculated, but taken as 0.1 eV. The transitions between bands are smeared by 0.1 eV, and their lifetimes, which would smooth peaks and dips, are left out.", "A reflectance is a flat surface's at normal incidence, and the colour is that of its mirror reflection in daylight. They and ε are means over polarisations. The film is free-standing and has that mean ε, and the sunlight is AM1.5G. The sphere is far smaller than the wavelength, and a value for a range is a mean over photon energy. The dip is the lowest clear local minimum from 390 to 750 nm, and its place is only rough.", "The lowest plasmon is taken as the first energy at which ε₁ rises through zero with an ε₂ under 2, or under 5 if that zero is sharp. The strongest peak of energy loss can lie far higher. Over 8 eV ε₁ often grazes zero, so the plasmon can be many eV wide, and another zero could have counted. Its energy hasn't been tested against measurement."], "values": {"unscreened_plasma_energy_of_free_electrons_eV": 4.45, "least_unscreened_plasma_energy_over_polarisations_eV": 1.8, "polarisation_of_plasmon_and_onset": "across c", "lowest_plasmon_eV": 11.77, "interband_onset_eV": null, "reflectance_percent": {"450 nm": 42, "550 nm": 51, "633 nm": 63, "650 nm": 64}, "permittivity_at_633_nm": {"ε1": -9.2, "ε2": 13}, "dip_in_reflectance": {"wavelength_nm": 480, "reflectance_percent": 39}, "interband_ε2": {"0.5 eV": 31, "0.75 eV": 19, "1 eV": 18, "1.25 eV": 24, "1.5 eV": 25, "2 eV": 12, "3 eV": 8.3, "5 eV": 6.2}, "plasmonic_quality_−ε1/ε2_at_633_nm": 0.73, "colour_CIELAB": {"L*": 77, "a*": 8, "b*": 12, "C*": 14}, "sunlight_absorbed_by_an_opaque_piece_percent": 42, "daylight_through_a_10_nm_film_percent": 42, "width_of_hyperbolic_range_eV": 0.0, "absorption_of_a_small_sphere_in_water_um2_per_um3": {"400 to 700 nm": 26, "700 to 1350 nm": 6.6}, "mean_interband_ε2_from_800_to_2500_nm": 23}, "structure": {"cell": {"a": 4.171, "c": 9.846}, "sites": [["Ba", "1a", 0, 0, 0], ["Pd", "4i", 0, 0.5, 0.3016], ["Bi", "1b", 0, 0, 0.5], ["P", "2h", 0.5, 0.5, 0.1922]], "relaxed_in": "r²SCAN", "starting_structure": "a calculated one from the Alexandria database"}, "ground_state": {"method": "r²SCAN", "program": "dft", "energy_above_hull_meV_per_atom": 80, "magnetic_order": "none"}, "notes_on_the_results": {"notes": ["The free electrons' plasma energy is 4.45 eV (5.3 across c and 1.8 along c). The plasmon is given for light polarised across c, where the crystal conducts best. That polarisation's ε₁ first rises through zero at 1.43 eV, but with an ε₂ of 14 that is too damped to count as a plasmon. The lowest zero that is sharp, or has little loss, is the plasmon at 11.77 eV. By axis, the lowest plasmons are: none under 8 eV (a zero at 1.43 eV is too damped) across c and 6.88 eV (a zero at 0.20 eV is too damped) along c.", "Up to 8 eV, the mean ε₂ of the transitions between bands has a local peak of 25 at 1.5 eV. For light polarised across c, the ε₂ of the transitions between bands is already over 1 at 0.3 eV, the lowest energy that is looked at, so no onset is given. A clear window, in which it stays under 1 just above the plasmon, is looked for only where the plasmon lies under 5 eV.", "At 633 nm, by axis, ε is −5.6 + 11i across c and −16 + 15i along c. Depending on the polarisation, it reflects 57% across c and 74% along c, a contrast of 17 points.", "The absorption of a small sphere of it in water has no strong, clear peak between 0.5 and 5 eV, but rises to 56 μm² per μm³ by 5 eV. The sphere's plasmon needs ε₁ near −3.5 and a small ε₂.", "From 0.3 eV, the lowest energy that is looked at, to 1.40 eV, ε₁ is negative for one polarisation and positive for another, and that is the widest of several such stretches. But to count as hyperbolic it has to be larger in size than ε₂ in both, and no such range is 0.05 eV wide. Within that stretch it comes nearest at 0.91 eV, where ε is −26 + 14i across c and 30 + 32i along c."]}, "run_times": {"this_property": ["r²SCAN single point with independent-particle optics (8 atoms, 384 k-points, 192-point k-mesh for the optics, 131 bands, k·p interpolation between the k-points): 72 s on 4 vCPUs (AMD EPYC)."]}}